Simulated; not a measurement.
{"formula": "Y6GeSi2Te3", "space_group": "C2/m", "property": "band gap", "method": {"name": "HSE06, without phonons or spin–orbit coupling, but for the values that name the coupling", "program": "dft", "known_error": "In our tests HSE06 closed several narrow gaps, of up to 0.3 eV, and an optical one of 0.75 eV. A zero can also be false where the real crystal has a lower symmetry."}, "notes": ["The calculation keeps the crystal's symmetry, so it could miss a gap that needs orbitals or charges to order, or atoms to pair."], "values": {"band_gap_eV": 0.0, "band_gap_with_spin_orbit_eV": 0.0}, "structure": {"cell": {"a": 7.314, "b": 12.669, "c": 7.484, "beta": 109}, "sites": [["Y", "4i", 0.2612, 0, 0.7812], ["Y", "8j", 0.24, 0.167, 0.2189], ["Ge", "2a", 0, 0, 0], ["Si", "4g", 0, 0.3333, 0], ["Te", "2d", 0, 0.5, 0.5], ["Te", "4h", 0, 0.1665, 0.5]], "relaxed_in": "r²SCAN+rVV10", "starting_structure": "a calculated one from the Alexandria database"}, "ground_state": {"method": "r²SCAN+rVV10", "program": "dft", "energy_above_hull_meV_per_atom": 11, "band_gap_eV": 0.0, "band_gap_with_spin_orbit_eV": 0.0, "magnetic_order": "none"}, "notes_on_the_results": {"notes": ["When HSE06 is made self-consistent with spin–orbit coupling, there is still no gap."]}, "run_times": {"this_property": ["HSE06 single point with band energies (12 atoms, 60 k-points, bands at 5 k-points): 36 s on 16 vCPUs (AMD EPYC).", "r²SCAN+SOC single point with band energies (12 atoms, 100 k-points, with a search for the band edges over many further k-points): 18 s on 16 vCPUs (AMD EPYC).", "HSE06+SOC single point with band energies (12 atoms, 60 k-points, bands at 1 k-point): 2.4 min on 32 vCPUs (AMD EPYC).", "r²SCAN single point (12 atoms, 30 k-points): 10 s on 4 vCPUs (AMD EPYC).", "r²SCAN single point (12 atoms, 288 k-points): 14 s on 16 vCPUs (AMD EPYC).", "r²SCAN single point with band energies (12 atoms, 135 k-points, bands at 209 k-points): 21 s on 16 vCPUs (AMD EPYC).", "Together these used 1.7 vCPU-hours."]}}